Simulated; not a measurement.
{"material": "ScRu on In₂AsP(110)", "family": "metallic compounds on III–V and II–VI semiconductors", "design": {"semiconductor": "In2AsP", "face": "(110)", "contact": "ScRu"}, "name": "ScRu on In₂AsP(110)", "semiconductor": "In2AsP", "semiconductor_face": "(110)", "contact": "ScRu", "contact_structure": "relaxed from COD 1523180", "contact_space_group": "Pm-3m", "spin": "none, so any magnetic order is left out", "terminating_element": null, "segregated_element": null, "method": "Periodic cells of alternating semiconductor and contact, each with two interfaces and its own orientation of the contact, which takes the strain. The learned potential PET-MAD chose each cell's endings and arrangement. Our DFT code then relaxed all but the semiconductor's middle in r²SCAN (PAW, 480 eV). A barrier joins r²SCAN's Fermi level to the bulk's HSE06 band edges through the electrostatic potential in that middle, with spin–orbit coupling in the valence edge. It and the interface energy are means of the cell's two interfaces. The interface energy is against the bulk semiconductor and the strained contact, whose strain energy is the learned potential's, at the chemical potentials given, which are in the middle of any range that is left free, and against the pure element for any added atoms. That with no reservoir has each cell at the potentials that favour it least, of those that the two crystals allow with the difference between the two mixed elements held as given. A relaxation has settled once its forces are under 0.12 eV/Å and the next step promises under 0.03 eV, or once they are under 0.35 eV/Å and two steps have gained under 0.03 eV.", "check_against_measurements": {"summary": "This method failed its comparison with measurements on such contacts. Against 47 published barriers of cleanly laid contacts on III–V crystals, nearly all pure metals and two on an antimony-covered face, it was 0.30 eV off (root mean square), and 0.19 eV too low on average. The difference between two contacts on one crystal was 0.22 eV off, which is worse than the 0.17 eV of predicting none, though the difference between two semiconductors under one metal did beat that. These compounds, the ordered alloys and interface energies are unchecked. So these values are this method's, and aren't known to be a real contact's.", "properties": {}}, "notes": ["arsenic's chemical potential is against its layers as r²SCAN relaxed them, which lie much further apart than in grey arsenic", "every interface is clean and at 0 K; the search lets the outer 3 to 4 Å of each crystal mix, which for a reactive metal can take up most or all of the contact, as that may be only 11 Å thick", "the search is short and can miss the lowest arrangement, and the barriers have no image lowering or band bending", "the k-mesh is shifted to leave out the zone's centre, so states at a band's very edge aren't sampled; a negative barrier means that the Fermi level lies in the band, and its size is rough", "VASP supplied the band edges' small steps from the k-mesh to the true extrema, and the spin–orbit shift", "the two mixed elements' chemical potentials differ as the energies of formation of InAs and InP do, or as nearly as the contact allows", "In₂AsP is an ordered crystal, which stands for the alloy with equal parts"], "caution": "Some of these results are doubtful; see the notes after them.", "electron_barrier_eV": -0.15, "hole_barrier_eV": 0.9, "hse06_band_gap_eV": 0.75, "interface_energy_J_per_m2": -0.62, "interface_energy_with_no_reservoir_J_per_m2": 0.01, "values_are": "means over the cells", "cells_without_a_result": 0, "barrier_standard_error_eV": 0.1, "barrier_standard_error_is": "from the 0.14 eV by which such a contact's cells usually scatter", "chemical_potentials_against_the_elements_eV": {"In": -0.37, "As": -0.39, "P": -0.37, "Sc": -0.58, "Ru": -0.58}, "cells": [{"contact_face": "(100)", "contact_strains_percent": [-0.2, -6.0], "area_angstrom2": 76.5, "formula": "As18In34P20Ru32Sc37", "electron_barrier_eV": -0.1, "hole_barrier_eV": 0.85, "interface_energy_J_per_m2": -0.55, "rough_electron_barriers_at_the_semiconductors_upper_and_lower_faces_from_the_field_in_its_middle_eV": [-0.15, -0.05], "k_mesh": [4, 2, 1], "largest_force_eV_per_angstrom": 0.067, "relaxation_settled": true, "thickest_mixed_layer_angstrom": 0.9, "contact_atoms": 69, "contact_atoms_over_3.6_angstrom_from_the_semiconductors": 43, "structure_from_the_learned_potential": {"lattice_angstrom": [[0.0, 6.001, 0.0], [-12.744, 0.0, 0.0], [-2.151, 0.104, 39.506]], "species": ["Sc", "Sc", "Sc", "Sc", "Sc", "Sc", "Sc", "Sc", "Ru", "Ru", "Ru", "Ru", "Ru", "Ru", "Ru", "Ru", "P", "P", "Sc", "Sc", "Sc", "In", "Sc", "Sc", "P", "As", "As", "In", "As", "In", "In", "P", "In", "In", "In", "P", "P", "As", "As", "As", "In", "In", "In", "In", "P", "In", "P", "In", "P", "As", "As", "As", "In", "In", "In", "In", "P", "In", "P", "In", "P", "As", "As", "As", "In", "In", "In", "In", "P", "In", "P", "In", "P", "In", "In", "In", "As", "As", "As", "P", "P", "P", "In", "In", "In", "In", "In", "As", "In", "As", "As", "P", "P", "Sc", "Sc", "Sc", "Sc", "Sc", "Sc", "Sc", "Sc", "Ru", "Ru", "Ru", "Ru", "Ru", "Ru", "Ru", "Ru", "Sc", "Sc", "Sc", "Sc", "Sc", "Sc", "Sc", "Sc", "Ru", "Ru", "Ru", "Ru", "Ru", "Ru", "Ru", "Ru", "Sc", "Sc", "Sc", "Sc", "Sc", "Sc", "Sc", "Sc", "Ru", "Ru", "Ru", "Ru", "Ru", "Ru", "Ru", "Ru"], "cartesian_positions_angstrom": [[-11.49, -0.004, -15.598], [-1.964, 2.969, -15.573], [-11.512, 2.991, -15.485], [-1.948, 5.979, -15.474], [-8.286, 3.001, -15.373], [-5.174, 5.975, -15.349], [-5.124, 2.973, -15.331], [-8.342, 0.011, -15.313], [-0.377, 4.479, -13.806], [-3.376, 4.452, -13.743], [-10.036, 4.522, -13.73], [-10.04, 1.556, -13.72], [-0.372, 1.476, -13.734], [-6.746, 4.516, -13.666], [-3.407, 1.44, -13.703], [-6.756, 1.505, -13.589], [-11.543, 0.014, -12.861], [-1.937, 2.926, -12.726], [-8.327, 3.173, -12.125], [-4.845, 2.963, -12.101], [-11.719, 3.112, -12.12], [-4.964, 5.887, -12.09], [-1.711, 5.867, -12.04], [-8.763, 0.125, -11.993], [-6.718, 1.416, -11.091], [-12.705, 4.623, -9.808], [-4.208, 4.549, -9.674], [-2.008, 3.0, -9.667], [-8.622, 4.649, -9.616], [-10.496, 2.749, -9.504], [-6.458, 3.206, -9.235], [-2.086, 1.504, -7.528], [-0.006, 5.943, -7.508], [-4.209, 0.053, -7.457], [-8.509, 0.076, -7.401], [-6.358, 1.487, -7.375], [-10.662, 1.447, -7.349], [-8.496, 4.501, -5.309], [-4.248, 4.501, -5.309], [-12.744, 4.501, -5.309], [-10.62, 2.953, -5.309], [-6.372, 2.953, -5.309], [-2.124, 2.953, -5.309], [-8.496, 0.047, -3.186], [-10.62, 1.5, -3.186], [-4.248, 0.047, -3.186], [-6.372, 1.5, -3.186], [-12.744, 0.047, -3.186], [-2.124, 1.5, -3.186], [-8.496, 4.501, -1.062], [-4.248, 4.501, -1.062], [-12.744, 4.501, -1.062], [-10.62, 2.953, -1.062], [-6.372, 2.953, -1.062], [-2.124, 2.953, -1.062], [-8.496, 0.047, 1.062], [-10.62, 1.5, 1.062], [-4.248, 0.047, 1.062], [-6.372, 1.5, 1.062], [-12.744, 0.047, 1.062], [-2.124, 1.5, 1.062], [-8.496, 4.501, 3.186], [-4.248, 4.501, 3.186], [-12.744, 4.501, 3.186], [-10.62, 2.953, 3.186], [-6.372, 2.953, 3.186], [-2.124, 2.953, 3.186], [-8.496, 0.047, 5.309], [-10.62, 1.5, 5.309], [-4.248, 0.047, 5.309], [-6.372, 1.5, 5.309], [-12.744, 0.047, 5.309], [-2.124, 1.5, 5.309], [-2.126, 3.002, 7.35], [-6.394, 2.983, 7.371], [-10.607, 2.963, 7.398], [-12.734, 4.507, 7.468], [-4.261, 4.538, 7.482], [-8.5, 4.528, 7.502], [-2.068, 1.545, 9.452], [-10.616, 1.448, 9.487], [-6.454, 1.534, 9.495], [-4.252, 0.204, 9.553], [-12.741, 6.008, 9.631], [-8.526, 5.968, 9.727], [-2.102, 3.254, 11.317], [-6.367, 3.249, 11.355], [-4.23, 4.73, 11.732], [-10.721, 2.501, 11.763], [-12.59, 4.608, 11.952], [-8.644, 4.573, 12.117], [-2.338, 1.472, 13.181], [-5.87, 1.501, 13.203], [-4.083, 3.124, 14.169], [-10.489, 0.244, 14.287], [-4.112, 0.002, 14.251], [-0.704, 3.043, 14.317], [-0.8, 5.934, 14.353], [-7.428, 5.981, 14.377], [-7.401, 3.091, 14.435], [-10.41, 3.237, 14.535], [-2.469, 1.587, 15.778], [-5.708, 1.587, 15.812], [-2.463, 4.548, 15.865], [-12.017, 1.574, 15.922], [-8.903, 1.579, 15.938], [-5.719, 4.568, 15.905], [-12.003, 4.606, 16.017], [-8.908, 4.621, 16.074], [-4.089, 3.076, 17.491], [-4.09, 0.088, 17.503], [-0.909, 3.072, 17.567], [-0.928, 0.082, 17.572], [-7.258, 0.09, 17.615], [-10.468, 0.112, 17.651], [-7.263, 3.076, 17.631], [-10.458, 3.093, 17.698], [-5.683, 4.583, 19.187], [-2.512, 4.579, 19.153], [-12.058, 4.59, 19.23], [-8.864, 4.593, 19.264], [-5.677, 1.58, 19.164], [-2.515, 1.584, 19.13], [-12.064, 1.586, 19.224], [-8.861, 1.582, 19.26], [-4.11, 3.085, 20.765], [-0.909, 3.09, 20.799], [-10.452, 3.094, 20.888], [-7.283, 3.086, 20.878], [-4.106, 0.08, 20.78], [-0.909, 0.086, 20.782], [-10.459, 0.092, 20.895], [-7.285, 0.082, 20.867], [-5.714, 4.591, 22.469], [-2.513, 4.585, 22.402], [-12.042, 4.586, 22.474], [-8.872, 4.592, 22.538], [-5.717, 1.565, 22.46], [-2.512, 1.584, 22.384], [-12.042, 1.607, 22.468], [-8.869, 1.582, 22.558]]}, "structure_relaxed_in_r2scan": {"lattice_angstrom": [[0.0, 6.001, 0.0], [-12.744, 0.0, 0.0], [-2.135, 0.126, 39.523]], "species": ["Sc", "Sc", "Sc", "Sc", "Sc", "Sc", "Sc", "Sc", "Ru", "Ru", "Ru", "Ru", "Ru", "Ru", "Ru", "Ru", "P", "P", "Sc", "Sc", "Sc", "In", "Sc", "Sc", "P", "As", "As", "In", "As", "In", "In", "P", "In", "In", "In", "P", "P", "As", "As", "As", "In", "In", "In", "In", "P", "In", "P", "In", "P", "As", "As", "As", "In", "In", "In", "In", "P", "In", "P", "In", "P", "As", "As", "As", "In", "In", "In", "In", "P", "In", "P", "In", "P", "In", "In", "In", "As", "As", "As", "P", "P", "P", "In", "In", "In", "In", "In", "As", "In", "As", "As", "P", "P", "Sc", "Sc", "Sc", "Sc", "Sc", "Sc", "Sc", "Sc", "Ru", "Ru", "Ru", "Ru", "Ru", "Ru", "Ru", "Ru", "Sc", "Sc", "Sc", "Sc", "Sc", "Sc", "Sc", "Sc", "Ru", "Ru", "Ru", "Ru", "Ru", "Ru", "Ru", "Ru", "Sc", "Sc", "Sc", "Sc", "Sc", "Sc", "Sc", "Sc", "Ru", "Ru", "Ru", "Ru", "Ru", "Ru", "Ru", "Ru"], "cartesian_positions_angstrom": [[-11.504, -0.034, -15.626], [-1.981, 2.941, -15.581], [-11.524, 2.966, -15.479], [-1.968, 5.953, -15.48], [-8.316, 2.964, -15.37], [-5.197, 5.938, -15.328], [-5.131, 2.934, -15.336], [-8.348, -0.02, -15.324], [-0.399, 4.456, -13.811], [-3.37, 4.432, -13.72], [-10.056, 4.503, -13.731], [-10.051, 1.541, -13.706], [-0.375, 1.448, -13.733], [-6.774, 4.488, -13.677], [-3.41, 1.402, -13.689], [-6.762, 1.514, -13.586], [-11.558, -0.015, -12.924], [-1.933, 2.899, -12.741], [-8.333, 3.162, -12.114], [-4.843, 2.95, -12.087], [-11.764, 3.135, -12.095], [-5.022, 5.879, -12.126], [-1.716, 5.837, -12.006], [-8.672, 0.105, -12.036], [-6.71, 1.447, -11.034], [-12.716, 4.668, -9.828], [-4.188, 4.599, -9.702], [-2.011, 2.989, -9.683], [-8.601, 4.657, -9.61], [-10.438, 2.697, -9.544], [-6.428, 3.248, -9.199], [-2.084, 1.521, -7.514], [-0.006, 5.954, -7.525], [-4.198, 0.064, -7.463], [-8.51, 0.081, -7.41], [-6.352, 1.492, -7.362], [-10.654, 1.458, -7.347], [-8.496, 4.501, -5.309], [-4.248, 4.501, -5.309], [-12.744, 4.501, -5.309], [-10.62, 2.953, -5.309], [-6.372, 2.953, -5.309], [-2.124, 2.953, -5.309], [-8.496, 0.047, -3.186], [-10.62, 1.5, -3.186], [-4.248, 0.047, -3.186], [-6.372, 1.5, -3.186], [-12.744, 0.047, -3.186], [-2.124, 1.5, -3.186], [-8.496, 4.501, -1.062], [-4.248, 4.501, -1.062], [-12.744, 4.501, -1.062], [-10.62, 2.953, -1.062], [-6.372, 2.953, -1.062], [-2.124, 2.953, -1.062], [-8.496, 0.047, 1.062], [-10.62, 1.5, 1.062], [-4.248, 0.047, 1.062], [-6.372, 1.5, 1.062], [-12.744, 0.047, 1.062], [-2.124, 1.5, 1.062], [-8.496, 4.501, 3.186], [-4.248, 4.501, 3.186], [-12.744, 4.501, 3.186], [-10.62, 2.953, 3.186], [-6.372, 2.953, 3.186], [-2.124, 2.953, 3.186], [-8.496, 0.047, 5.309], [-10.62, 1.5, 5.309], [-4.248, 0.047, 5.309], [-6.372, 1.5, 5.309], [-12.744, 0.047, 5.309], [-2.124, 1.5, 5.309], [-2.118, 3.002, 7.368], [-6.392, 2.983, 7.387], [-10.605, 2.96, 7.417], [-12.729, 4.513, 7.462], [-4.258, 4.542, 7.478], [-8.499, 4.532, 7.492], [-2.055, 1.535, 9.453], [-10.61, 1.445, 9.487], [-6.441, 1.529, 9.495], [-4.241, 0.208, 9.562], [-12.721, 5.994, 9.658], [-8.519, 5.967, 9.742], [-2.085, 3.264, 11.317], [-6.348, 3.262, 11.36], [-4.212, 4.739, 11.73], [-10.683, 2.504, 11.776], [-12.565, 4.599, 11.957], [-8.631, 4.579, 12.094], [-2.349, 1.476, 13.164], [-5.88, 1.5, 13.189], [-4.093, 3.116, 14.17], [-10.507, 0.29, 14.265], [-4.122, 0.008, 14.257], [-0.707, 3.024, 14.33], [-0.821, 5.921, 14.334], [-7.44, 5.978, 14.361], [-7.418, 3.082, 14.444], [-10.424, 3.261, 14.543], [-2.463, 1.584, 15.786], [-5.732, 1.588, 15.818], [-2.466, 4.544, 15.855], [-12.016, 1.59, 15.923], [-8.923, 1.599, 15.944], [-5.733, 4.572, 15.896], [-12.007, 4.628, 16.0], [-8.917, 4.646, 16.055], [-4.092, 3.077, 17.467], [-4.101, 0.084, 17.5], [-0.905, 3.069, 17.559], [-0.929, 0.077, 17.549], [-7.273, 0.092, 17.603], [-10.472, 0.131, 17.647], [-7.27, 3.078, 17.624], [-10.463, 3.116, 17.692], [-5.688, 4.58, 19.192], [-2.515, 4.578, 19.15], [-12.062, 4.595, 19.243], [-8.864, 4.59, 19.277], [-5.684, 1.58, 19.168], [-2.512, 1.579, 19.131], [-12.062, 1.586, 19.235], [-8.86, 1.588, 19.271], [-4.105, 3.08, 20.756], [-0.911, 3.084, 20.81], [-10.456, 3.087, 20.894], [-7.283, 3.075, 20.888], [-4.113, 0.08, 20.791], [-0.915, 0.077, 20.778], [-10.453, 0.09, 20.906], [-7.288, 0.071, 20.887], [-5.71, 4.579, 22.479], [-2.518, 4.582, 22.422], [-12.042, 4.582, 22.482], [-8.877, 4.568, 22.558], [-5.718, 1.56, 22.475], [-2.51, 1.586, 22.403], [-12.045, 1.599, 22.474], [-8.866, 1.574, 22.571]]}}, {"contact_face": "(110)", "contact_strains_percent": [-5.9, -6.0], "area_angstrom2": 51.0, "formula": "As12In22P13Ru20Sc27", "electron_barrier_eV": -0.21, "hole_barrier_eV": 0.96, "interface_energy_J_per_m2": -0.7, "k_mesh": [4, 4, 1], "largest_force_eV_per_angstrom": 0.099, "relaxation_settled": true, "thickest_mixed_layer_angstrom": 1.9, "contact_atoms": 47, "contact_atoms_over_3.6_angstrom_from_the_semiconductors": 24, "structure_from_the_learned_potential": {"lattice_angstrom": [[4.248, 6.001, 0.0], [-4.248, 6.001, 0.0], [0.073, -1.299, 38.452]], "species": ["Sc", "Sc", "Sc", "Sc", "Ru", "Ru", "Ru", "Ru", "Sc", "Sc", "Sc", "Sc", "Ru", "Ru", "Ru", "Ru", "P", "P", "As", "As", "Sc", "Sc", "In", "In", "P", "P", "In", "In", "As", "As", "In", "In", "In", "P", "In", "P", "As", "As", "In", "In", "In", "P", "In", "P", "As", "As", "In", "In", "In", "P", "In", "P", "In", "In", "As", "As", "P", "In", "P", "In", "In", "In", "Sc", "Sc", "Sc", "Sc", "As", "As", "Sc", "P", "Ru", "Ru", "Ru", "Ru", "Sc", "Sc", "Sc", "Sc", "Ru", "Ru", "Ru", "Ru", "Sc", "Sc", "Sc", "Sc", "Ru", "Ru", "Ru", "Ru", "Sc", "Sc", "Sc", "Sc"], "cartesian_positions_angstrom": [[3.052, 6.129, -15.433], [-1.195, 6.13, -15.435], [-1.196, 9.131, -15.429], [-1.193, 3.129, -15.432], [0.931, 10.631, -15.317], [0.927, 4.63, -15.317], [0.929, 7.63, -15.32], [0.93, 1.629, -15.321], [0.932, 9.146, -13.016], [-3.323, 6.122, -13.019], [0.932, 3.145, -13.015], [0.924, 6.122, -13.018], [3.057, 4.62, -12.932], [-1.192, 4.62, -12.936], [3.056, 7.64, -12.929], [-1.192, 7.64, -12.928], [-1.2, 3.115, -11.138], [-1.2, 9.114, -11.136], [3.01, 6.145, -10.997], [-1.239, 6.142, -10.998], [1.002, 7.724, -9.982], [1.002, 1.723, -9.982], [0.816, 4.621, -9.677], [0.816, 10.621, -9.676], [-2.089, 7.644, -7.546], [2.158, 7.645, -7.547], [0.024, 6.143, -7.306], [0.023, 0.144, -7.304], [0.0, 10.502, -5.309], [0.0, 4.501, -5.309], [-2.124, 8.954, -5.309], [2.124, 8.954, -5.309], [0.0, 0.047, -3.186], [-2.124, 7.501, -3.186], [0.0, 6.048, -3.186], [2.124, 7.501, -3.186], [0.0, 10.502, -1.062], [0.0, 4.501, -1.062], [-2.124, 8.954, -1.062], [2.124, 8.954, -1.062], [0.0, 0.047, 1.062], [-2.124, 7.501, 1.062], [0.0, 6.048, 1.062], [2.124, 7.501, 1.062], [0.0, 10.502, 3.186], [0.0, 4.501, 3.186], [-2.124, 8.954, 3.186], [2.124, 8.954, 3.186], [0.0, 0.047, 5.309], [-2.124, 7.501, 5.309], [0.0, 6.048, 5.309], [2.124, 7.501, 5.309], [2.11, 8.961, 7.354], [2.11, 3.013, 7.362], [-0.026, 4.508, 7.413], [0.017, 10.554, 7.502], [-2.552, 8.035, 9.696], [-3.248, 5.508, 9.824], [2.229, 8.167, 9.847], [-0.29, 4.639, 10.034], [2.416, 5.773, 10.75], [-0.282, 7.925, 10.823], [0.315, 1.917, 11.958], [-2.366, 3.579, 12.021], [0.245, 5.391, 12.828], [3.533, 5.0, 13.505], [-2.32, 5.829, 13.58], [2.267, 7.31, 13.598], [-0.666, 7.979, 13.739], [1.45, 3.418, 13.811], [-1.005, 3.539, 14.297], [-1.071, 6.31, 15.796], [3.145, 6.366, 15.831], [-1.109, 9.367, 15.855], [0.958, 1.796, 15.858], [-3.153, 4.771, 16.015], [0.971, 4.83, 16.019], [1.112, 7.885, 16.1], [1.034, 3.32, 18.304], [1.005, 6.334, 18.292], [0.978, 9.329, 18.354], [-3.238, 6.325, 18.24], [-1.113, 4.81, 18.345], [-1.137, 7.817, 18.294], [3.13, 4.834, 18.321], [-1.085, 1.838, 18.356], [-1.125, 3.327, 20.682], [-1.125, 6.327, 20.675], [-1.124, 9.327, 20.702], [3.126, 6.329, 20.679], [-3.248, 4.835, 20.704], [1.007, 1.824, 20.701], [1.004, 4.83, 20.704], [0.997, 7.824, 20.707]]}, "structure_relaxed_in_r2scan": {"lattice_angstrom": [[4.248, 6.001, 0.0], [-4.248, 6.001, 0.0], [0.094, -1.285, 38.504]], "species": ["Sc", "Sc", "Sc", "Sc", "Ru", "Ru", "Ru", "Ru", "Sc", "Sc", "Sc", "Sc", "Ru", "Ru", "Ru", "Ru", "P", "P", "As", "As", "Sc", "Sc", "In", "In", "P", "P", "In", "In", "As", "As", "In", "In", "In", "P", "In", "P", "As", "As", "In", "In", "In", "P", "In", "P", "As", "As", "In", "In", "In", "P", "In", "P", "In", "In", "As", "As", "P", "In", "P", "In", "In", "In", "Sc", "Sc", "Sc", "Sc", "As", "As", "Sc", "P", "Ru", "Ru", "Ru", "Ru", "Sc", "Sc", "Sc", "Sc", "Ru", "Ru", "Ru", "Ru", "Sc", "Sc", "Sc", "Sc", "Ru", "Ru", "Ru", "Ru", "Sc", "Sc", "Sc", "Sc"], "cartesian_positions_angstrom": [[3.037, 6.107, -15.486], [-1.212, 6.102, -15.493], [-1.206, 9.092, -15.487], [-1.208, 3.094, -15.49], [0.914, 10.601, -15.371], [0.913, 4.599, -15.371], [0.91, 7.598, -15.373], [0.912, 1.599, -15.372], [0.927, 9.106, -13.08], [-3.333, 6.083, -13.064], [0.93, 3.106, -13.079], [0.918, 6.083, -13.066], [3.049, 4.576, -12.926], [-1.201, 4.576, -12.935], [3.045, 7.595, -12.988], [-1.204, 7.592, -12.991], [-1.159, 3.036, -11.177], [-1.169, 9.035, -11.174], [3.034, 6.114, -11.013], [-1.202, 6.118, -11.022], [0.985, 7.68, -10.01], [0.979, 1.676, -10.007], [0.868, 4.537, -9.55], [0.863, 10.543, -9.555], [-2.104, 7.675, -7.516], [2.143, 7.671, -7.514], [0.006, 6.177, -7.306], [0.009, 0.179, -7.302], [0.0, 10.502, -5.309], [0.0, 4.501, -5.309], [-2.124, 8.954, -5.309], [2.124, 8.954, -5.309], [0.0, 0.047, -3.186], [-2.124, 7.501, -3.186], [0.0, 6.048, -3.186], [2.124, 7.501, -3.186], [0.0, 10.502, -1.062], [0.0, 4.501, -1.062], [-2.124, 8.954, -1.062], [2.124, 8.954, -1.062], [0.0, 0.047, 1.062], [-2.124, 7.501, 1.062], [0.0, 6.048, 1.062], [2.124, 7.501, 1.062], [0.0, 10.502, 3.186], [0.0, 4.501, 3.186], [-2.124, 8.954, 3.186], [2.124, 8.954, 3.186], [0.0, 0.047, 5.309], [-2.124, 7.501, 5.309], [0.0, 6.048, 5.309], [2.124, 7.501, 5.309], [2.097, 9.001, 7.342], [2.097, 3.023, 7.359], [-0.02, 4.545, 7.426], [-0.015, 10.592, 7.517], [-2.544, 8.028, 9.672], [-3.163, 5.502, 9.855], [2.179, 8.136, 9.786], [-0.296, 4.556, 10.063], [2.449, 5.744, 10.667], [-0.31, 7.947, 10.863], [0.374, 1.932, 11.933], [-2.349, 3.551, 11.99], [0.271, 5.406, 12.801], [3.54, 4.976, 13.416], [-2.315, 5.842, 13.541], [2.331, 7.324, 13.597], [-0.634, 7.973, 13.78], [1.424, 3.417, 13.838], [-1.046, 3.602, 14.342], [-1.08, 6.304, 15.778], [3.149, 6.329, 15.834], [-1.125, 9.346, 15.888], [0.935, 1.784, 15.873], [-3.183, 4.763, 15.981], [0.964, 4.835, 16.025], [1.146, 7.886, 16.103], [1.014, 3.306, 18.292], [0.999, 6.318, 18.296], [0.98, 9.316, 18.332], [-3.251, 6.312, 18.248], [-1.13, 4.791, 18.324], [-1.148, 7.801, 18.288], [3.12, 4.818, 18.331], [-1.094, 1.827, 18.368], [-1.13, 3.318, 20.701], [-1.13, 6.314, 20.671], [-1.129, 9.318, 20.728], [3.119, 6.32, 20.689], [-3.252, 4.822, 20.692], [1.009, 1.815, 20.695], [0.999, 4.822, 20.693], [0.991, 7.815, 20.694]]}}], "notes_on_the_results": {"notes": ["in cells 1 and 2 the two interfaces together are rich in the semiconductor's anions, as the search could choose among a face's endings and add atoms; a real contact with fewer to draw on could have another barrier", "at electron barriers under 0.10 eV the Fermi level is inside r²SCAN's own conduction band, whose electrons may hold the barrier up", "in 1 of its 2 cells the two crystals have mixed, so the interface isn't abrupt: the barrier there is that of the mixed layer found, and not of the contact's own crystal and face, and the interface energy includes the heat of that reaction, as far as this thin cell and short search let it go", "the search could add or remove atoms at the chemical potentials given, as if from a reservoir, and the interface energy includes what that gained; had the two crystals been their only source, with pure elements left over or the alloy's proportions shifted, the same cells would give 0.01 J/m², or less if those elements reacted in turn"]}, "run_times": ["structure search with the learned potential PET-MAD, 3 runs (94 to 145 atoms): 389 to 579 s each on 16 vCPUs (Intel Xeon).", "r²SCAN relaxation in our DFT code, 2 runs (94 to 141 atoms): 113 to 200 s each on 16 vCPUs (AMD EPYC, Intel Xeon).", "r²SCAN single point in our DFT code (141 atoms): 657 s on 16 vCPUs (AMD EPYC).", "r²SCAN single point in our DFT code (94 atoms): 100 s on 16 vCPUs (AMD EPYC)."]}